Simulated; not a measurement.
{"material": "amorphous SiO₂/largely crystalline HfO₂ with an oxide layer of 75% Dy and 25% Al", "family": "dipole layers between amorphous silica and largely crystalline hafnia", "design": {"dopant": "Dy", "codopant": "Al", "share": 25}, "added_cations_1e14_per_cm2": {"Al": 1.81, "Dy": 5.44}, "method": "Learned potentials made this structure. NEP89 quenched the two films, and PET-MAD relaxed them, and then, with every mass set to 25 u, melted the middle of the stack at 5000 K, held it at 3200 K for 4.5 ps, cooled it to 1400 K in 9 ps and then to 100 K, and relaxed it. r²SCAN in our DFT code at 500 eV (PAW, Γ point, dipole correction) then relaxed it for up to 12 steps, towards 0.12 eV/Å. Atoms tagged 0 stayed where the potentials put them, and those tagged 2 moved as one body. The undoped stacks' and crystalline oxides' values were calculated beforehand in our DFT code, with the same PAW files. A threshold shift is the vacuum step of a blank, which is the same stack with a layer of HfO₂, less this stack's. The learned potential is poor for open 4f shells, so it melted Y in place of Dy, and only the DFT relaxation tells the two apart. There Dy is trivalent, with its 4f electrons held in the core, so their levels are left out of the gap.", "check_against_measurements": "This method missed its check: for six elements, differences between mean shifts were 0.32 V off, where 0.25 was allowed and predicting no change gives 0.44. That supports a large change's direction, and not its size. The other quantities are unchecked. Measured with Al alone, in other stacks: +40 mV for each 10¹⁴/cm² (Suarez-Segovia et al., IEEE Electron Device Letters), and +0.12 V for 0.56 nm of its oxide (Zheng et al., IEEE Transactions on Electron Devices, 2022). Measured with Dy alone, in other stacks: about −0.25 V from a 1 nm cap, of which an unknown share reached the interface (Van Elshocht et al., Journal of Vacuum Science and Technology B 27, 209, 2009).", "limits": "There is no silicon channel, gate metal or fixed charge, and the layer was put at the interface by hand. The potentials have no explicit long-range electrostatics. PET-MAD's energies favour large dipoles more than r²SCAN's do, so it probably exaggerates differences between layers. The slab's free faces can set its gap. The melt's height is fixed by an assumed volume for each oxide, which the added thickness mostly repeats.", "note": "This is one small glass. Its step scatters from glass to glass by 0.6 to 1.2 V, depending on the layer, so only the mean of many is a prediction. A state's shares are as our DFT code divides it among the atoms, and another division would give other shares.", "caution": "Some of these results are doubtful; see the notes after them.", "zero_of_the_shifts": "The blank only adds HfO₂ to HfO₂, which should shift nothing, yet its vacuum step lies 0.26 ± 0.05 V from that of the stack with no layer, for an unknown cause. So the zero of these shifts is unsure by about that much, and those from the blank were mostly more negative than the measured ones.", "threshold_shift_of_all_cells_V": {"mean": -0.287, "standard_error": 0.082, "cells": 128, "mean_from_the_stack_with_no_layer": -0.023}, "r2SCAN": {"vacuum_step_hafnia_less_silica_eV": -2.108, "slab_gap_eV": 3.501, "highest_filled_state_shares": {"O": 0.95, "Si": 0.0, "Hf": 0.01, "Dy": 0.03, "Al": 0.01}, "lowest_empty_state_shares": {"O": 0.39, "Si": 0.0, "Hf": 0.6, "Dy": 0.0, "Al": 0.0}, "threshold_shift_V": 0.818, "largest_force_left_eV_per_angstrom": 0.207, "dopants": {"Al": {"effective_coordination_number": 4.3, "oxygen_bond_angstrom": 1.802, "share_of_its_oxygens_on_Si": 0.11, "share_of_its_oxygens_on_Hf": 0.56}, "Dy": {"effective_coordination_number": 5.15, "oxygen_bond_angstrom": 2.229, "share_of_its_oxygens_on_Si": 0.26, "share_of_its_oxygens_on_Hf": 0.52}}, "Si_O_Si_bridges": 46, "oxygens_on_one_Si": 4, "O_O_bonds": 0}, "structure_from_the_learned_potentials": {"cell_angstrom": [10.5, 10.5, 29.0], "elements": "O O O Si O Si Si Si Si O O O Si O O Si O O Si O Si O O Si O Si O Si O Si O O O O O Si O O Si O Si O O O O O O Si O O O O O O O Si O Si Si Si Si O Si O O O O O Si O O O O Hf O Hf Hf O O O O O O O O O Hf Hf O O O Hf O Hf O O O O Hf O Hf O O O Hf O Hf Hf O O O O Hf Hf Hf O Hf Hf O Hf O O O Hf Hf Hf O O O Hf O Hf O O O O O O O O Hf O O O O O Dy O O Dy O Al O O Dy Dy O O Al O O Dy O Dy", "tags": "10100111100101111100001100001000111111010101001000010001111010110101010022122122122221112121112222212211211121221221111211112212122111212111122211111111111111111111", "positions_angstrom": [[1.667, 4.45, 10.67], [8.64, 5.703, 7.553], [2.294, 9.845, 9.164], [5.654, 4.928, 6.743], [6.681, 10.021, 8.852], [6.022, 0.983, 9.123], [0.52, 3.722, 13.134], [2.851, 4.511, 11.822], [1.956, 5.02, 9.197], [6.353, 4.644, 8.189], [8.553, 8.902, 7.434], [9.918, 4.478, 12.226], [1.719, 0.686, 8.534], [0.44, 10.442, 11.666], [7.531, 3.429, 12.117], [9.308, 10.212, 11.474], [4.64, 1.071, 9.988], [0.791, 2.304, 12.414], [2.967, 1.622, 5.964], [2.766, 3.223, 5.654], [8.082, 9.222, 8.932], [2.188, 3.916, 8.022], [7.793, 7.839, 9.748], [1.429, 1.213, 11.435], [8.873, 7.211, 5.405], [7.969, 4.474, 8.399], [9.904, 9.843, 5.393], [2.728, 4.519, 6.607], [0.033, 3.652, 14.657], [0.227, 0.651, 5.934], [0.451, 7.987, 6.775], [4.494, 1.259, 5.471], [8.356, 0.892, 12.078], [9.103, 10.074, 9.868], [8.488, 4.484, 9.914], [2.569, 8.298, 9.491], [1.388, 1.606, 9.852], [5.877, 6.213, 10.425], [8.563, 2.838, 6.012], [2.951, 0.854, 11.925], [8.208, 5.837, 5.982], [7.05, 1.865, 10.037], [2.876, 1.287, 7.559], [5.693, 1.537, 12.31], [8.455, 3.114, 7.625], [5.592, 3.574, 5.877], [3.851, 3.247, 11.562], [9.53, 8.482, 6.221], [0.432, 0.506, 7.55], [6.58, 5.996, 5.935], [1.726, 0.815, 5.272], [1.562, 7.822, 10.653], [4.114, 5.325, 6.868], [0.811, 6.047, 8.561], [7.326, 1.817, 5.596], [7.01, 7.208, 11.028], [3.693, 5.898, 11.892], [4.283, 1.676, 11.457], [4.302, 6.48, 10.478], [1.43, 6.865, 7.309], [7.168, 1.921, 11.658], [1.761, 5.754, 6.158], [8.49, 4.615, 11.528], [1.978, 4.468, 13.183], [8.563, 4.352, 5.326], [3.481, 5.589, 9.407], [5.712, 1.647, 7.71], [4.062, 8.045, 10.143], [5.797, 2.002, 6.139], [6.551, 8.166, 12.197], [2.737, 7.598, 7.94], [9.898, 2.016, 5.63], [8.266, 3.042, 21.914], [9.74, 10.04, 23.299], [1.131, 1.443, 16.285], [9.741, 3.041, 23.299], [1.902, 8.29, 22.196], [6.912, 8.254, 20.026], [0.536, 4.789, 23.666], [3.015, 6.54, 21.911], [1.302, 1.24, 19.939], [5.736, 6.542, 21.717], [8.594, 1.292, 23.727], [3.343, 4.791, 23.725], [8.264, 6.544, 21.915], [9.148, 2.54, 18.921], [5.449, 2.972, 19.572], [2.939, 8.193, 18.428], [0.535, 8.291, 23.669], [9.472, 4.007, 16.886], [5.735, 10.041, 21.718], [5.467, 10.057, 19.579], [4.403, 4.788, 19.868], [0.255, 6.5, 19.577], [0.489, 3.04, 21.711], [5.784, 1.29, 23.674], [3.018, 3.041, 21.911], [8.595, 8.293, 23.728], [4.489, 3.04, 23.301], [6.846, 1.248, 19.945], [7.153, 1.292, 22.203], [3.342, 1.292, 23.724], [4.144, 3.257, 17.866], [4.093, 9.731, 17.776], [7.154, 4.792, 22.201], [1.388, 9.628, 17.83], [5.569, 6.566, 19.582], [0.345, 9.91, 19.611], [0.486, 10.04, 21.712], [6.923, 4.841, 20.035], [0.487, 6.541, 21.712], [8.596, 4.793, 23.726], [8.254, 8.284, 18.259], [7.151, 8.292, 22.204], [1.905, 4.789, 22.196], [9.71, 4.783, 19.933], [2.972, 4.86, 18.432], [0.09, 10.115, 16.201], [9.653, 8.208, 19.773], [4.486, 10.04, 23.302], [1.671, 8.273, 20.05], [9.224, 1.228, 16.228], [1.722, 4.864, 20.084], [8.324, 4.542, 18.484], [1.903, 1.291, 22.195], [9.74, 6.541, 23.299], [9.263, 10.31, 18.495], [5.784, 4.79, 23.671], [6.781, 6.663, 17.884], [4.487, 6.539, 23.301], [5.739, 3.04, 21.717], [7.885, 1.244, 17.817], [1.574, 6.513, 17.986], [6.765, 9.876, 17.954], [3.342, 8.291, 23.723], [4.326, 1.253, 19.542], [0.535, 1.292, 23.667], [6.784, 3.154, 17.978], [5.242, 5.132, 15.847], [0.882, 9.462, 14.603], [0.413, 3.103, 19.614], [3.014, 10.041, 21.912], [8.264, 10.042, 21.915], [5.783, 8.291, 23.676], [7.877, 6.03, 15.355], [7.99, 6.128, 11.878], [5.411, 3.05, 16.031], [9.19, 8.568, 16.453], [4.097, 6.58, 18.054], [0.783, 8.255, 12.77], [6.716, 1.287, 16.164], [6.311, 6.456, 16.094], [9.288, 6.396, 18.072], [4.086, 1.298, 15.862], [5.462, 10.072, 16.037], [2.849, 1.352, 17.603], [4.354, 8.299, 19.896], [9.193, 8.89, 12.362], [10.328, 2.639, 16.099], [6.179, 8.09, 15.371], [1.553, 3.394, 18.005], [9.92, 5.967, 15.848], [10.144, 6.91, 13.964], [7.951, 7.672, 13.833]]}, "structure_after_r2SCAN": {"cell_angstrom": [10.5, 10.5, 29.0], "elements": "O O O Si O Si Si Si Si O O O Si O O Si O O Si O Si O O Si O Si O Si O Si O O O O O Si O O Si O Si O O O O O O Si O O O O O O O Si O Si Si Si Si O Si O O O O O Si O O O O Hf O Hf Hf O O O O O O O O O Hf Hf O O O Hf O Hf O O O O Hf O Hf O O O Hf O Hf Hf O O O O Hf Hf Hf O Hf Hf O Hf O O O Hf Hf Hf O O O Hf O Hf O O O O O O O O Hf O O O O O Dy O O Dy O Al O O Dy Dy O O Al O O Dy O Dy", "tags": "10100111100101111100001100001000111111010101001000010001111010110101010022122122122221112121112222212211211121221221111211112212122111212111122211111111111111111111", "positions_angstrom": [[1.692, 4.438, 10.661], [8.64, 5.703, 7.553], [2.289, 9.842, 9.168], [5.654, 4.928, 6.743], [6.681, 10.021, 8.852], [6.032, 0.98, 9.113], [0.565, 3.644, 13.064], [2.893, 4.489, 11.791], [1.962, 5.027, 9.19], [6.353, 4.644, 8.189], [8.553, 8.902, 7.434], [9.934, 4.378, 12.18], [1.719, 0.686, 8.534], [0.458, 10.375, 11.624], [7.523, 3.421, 12.113], [9.318, 10.192, 11.463], [4.65, 1.034, 9.974], [0.824, 2.214, 12.401], [2.967, 1.622, 5.964], [2.766, 3.223, 5.654], [8.082, 9.222, 8.932], [2.188, 3.916, 8.022], [7.813, 7.829, 9.726], [1.46, 1.134, 11.414], [8.873, 7.211, 5.405], [7.969, 4.474, 8.399], [9.904, 9.843, 5.393], [2.728, 4.519, 6.607], [0.119, 3.548, 14.6], [0.227, 0.651, 5.934], [0.451, 7.987, 6.775], [4.494, 1.259, 5.471], [8.384, 0.892, 12.067], [9.105, 10.076, 9.858], [8.504, 4.44, 9.903], [2.588, 8.295, 9.458], [1.406, 1.598, 9.855], [5.884, 6.208, 10.392], [8.563, 2.838, 6.012], [2.985, 0.807, 11.911], [8.208, 5.837, 5.982], [7.05, 1.861, 10.036], [2.876, 1.287, 7.559], [5.703, 1.522, 12.307], [8.455, 3.114, 7.625], [5.592, 3.574, 5.877], [3.882, 3.218, 11.536], [9.53, 8.482, 6.221], [0.432, 0.506, 7.55], [6.58, 5.996, 5.935], [1.726, 0.815, 5.272], [1.564, 7.742, 10.554], [4.114, 5.325, 6.868], [0.811, 6.047, 8.561], [7.326, 1.817, 5.596], [7.023, 7.196, 10.997], [3.717, 5.883, 11.882], [4.299, 1.643, 11.43], [4.314, 6.485, 10.467], [1.43, 6.865, 7.309], [7.183, 1.909, 11.651], [1.761, 5.754, 6.158], [8.495, 4.587, 11.51], [2.006, 4.412, 13.143], [8.563, 4.352, 5.326], [3.485, 5.597, 9.402], [5.712, 1.647, 7.71], [4.063, 8.052, 10.148], [5.797, 2.002, 6.139], [6.542, 8.145, 12.162], [2.737, 7.598, 7.94], [9.898, 2.016, 5.63], [7.956, 2.615, 21.409], [9.43, 9.614, 22.794], [0.978, 1.058, 15.813], [9.432, 2.614, 22.794], [1.593, 7.864, 21.691], [6.611, 7.828, 19.488], [0.226, 4.362, 23.162], [2.706, 6.114, 21.406], [0.989, 0.862, 19.428], [5.427, 6.116, 21.212], [8.285, 0.865, 23.222], [3.034, 4.364, 23.22], [7.954, 6.117, 21.41], [8.792, 2.152, 18.502], [5.134, 2.552, 19.077], [2.66, 7.781, 17.927], [0.225, 7.865, 23.165], [9.054, 3.633, 16.48], [5.426, 9.614, 21.213], [5.188, 9.644, 19.075], [4.055, 4.355, 19.349], [-0.052, 6.115, 19.071], [0.179, 2.613, 21.206], [5.474, 0.864, 23.169], [2.708, 2.614, 21.406], [8.285, 7.866, 23.223], [4.18, 2.613, 22.796], [6.528, 0.833, 19.477], [6.843, 0.866, 21.698], [3.033, 0.865, 23.219], [3.766, 2.834, 17.346], [3.825, 9.304, 17.277], [6.845, 4.365, 21.696], [1.12, 9.251, 17.391], [5.242, 6.11, 19.087], [0.055, 9.518, 19.134], [0.177, 9.613, 21.207], [6.568, 4.381, 19.575], [0.177, 6.115, 21.207], [8.286, 4.367, 23.222], [7.964, 7.944, 17.761], [6.841, 7.866, 21.699], [1.595, 4.363, 21.691], [9.364, 4.432, 19.396], [2.628, 4.436, 17.891], [-0.09, 9.821, 15.78], [9.353, 7.83, 19.286], [4.177, 9.614, 22.797], [1.378, 7.845, 19.547], [9.094, 1.001, 15.894], [1.407, 4.419, 19.553], [7.928, 4.267, 17.954], [1.594, 0.865, 21.69], [9.43, 6.115, 22.794], [8.966, 9.922, 18.052], [5.474, 4.364, 23.166], [6.526, 6.048, 17.454], [4.178, 6.113, 22.796], [5.429, 2.614, 21.212], [7.634, 0.885, 17.302], [1.24, 6.109, 17.441], [6.476, 9.511, 17.465], [3.032, 7.864, 23.218], [4.03, 0.826, 19.045], [0.225, 0.865, 23.162], [6.431, 2.738, 17.482], [5.047, 4.686, 15.27], [0.988, 9.147, 14.384], [0.03, 2.714, 19.128], [2.705, 9.615, 21.407], [7.954, 9.615, 21.41], [5.473, 7.864, 23.172], [7.772, 5.711, 14.993], [8.016, 6.108, 11.816], [5.179, 2.609, 15.521], [8.833, 8.389, 15.917], [3.78, 6.127, 17.554], [0.706, 8.03, 12.584], [6.529, 0.851, 15.612], [6.122, 5.968, 15.603], [9.008, 6.1, 17.574], [3.863, 0.87, 15.388], [5.224, 9.655, 15.524], [2.653, 0.86, 17.117], [4.052, 7.868, 19.39], [9.176, 8.862, 12.335], [10.287, 2.399, 15.948], [5.973, 7.656, 15.11], [1.005, 3.067, 17.372], [9.84, 5.54, 15.517], [10.086, 6.698, 13.776], [7.946, 7.569, 13.81]]}, "notes_on_the_results": {"known_limit": "Where our DFT code holds a lanthanide's 4f shell in the core, it uses pslibrary's PAW files with an added f projector. That projector was set by agreement with VASP, so a repeat in VASP isn't wholly independent. "}, "run_times": ["melt and quench of 2 cells with the learned potential PET-MAD, 64 runs (164 atoms): 2,226 to 5,604 s each on 4 vCPUs (AMD EPYC, Intel Xeon).", "r²SCAN relaxation in our DFT code, 128 runs (164 atoms): 126 to 999 s each on 16 vCPUs (AMD EPYC, Intel Xeon).", "HSE06 single point in our DFT code, 4 runs (164 atoms): 630 to 1,630 s each on 16 vCPUs (AMD EPYC, Intel Xeon)."]}